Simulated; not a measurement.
{"formula": "KHg2MnBr8", "space_group": "P-1", "property": "band gap", "method": {"name": "HSE06, without phonons or spin–orbit coupling, but for the values that name the coupling", "program": "dft", "known_error": "We have no test on such magnets, and in our tests on 44 magnetic insulators of 3d metals HSE06 missed the measured gap by 0.7 eV on average."}, "notes": ["The least direct gap is taken within one spin.", "HSE06's band edges were sought on its k-mesh, at points where the ground state's bands lie at or near their edges, and where its own levels pointed to a narrower gap. So a place that symmetry doesn't fix is usually taken from those bands, and is only rough.", "HSE06 can hold up moments and open a false gap in a compound that is really a metal, as many with one d electron or a mixed valence are.", "That is with the moments along c, and is only an estimate, since a magnet's band edges may be other states in the two methods.", "Coordinates of k are in the reciprocal axes of the conventional cell.", "The remaining notes are on the crystal's structure and ground state.", "r²SCAN+U+rVV10 can choose the wrong magnetic order, or give one to a crystal that really has none."], "caution": "The crystal's structure or ground state is in some doubt; see the notes after the results.", "values": {"band_gap_eV": 1.16, "gap_type": "indirect", "valence_top_at": "zone-boundary point k = (0, 0.5, 0)", "conduction_bottom_at": "zone-boundary point k = (0.5, −0.5, 0.5)", "least_direct_gap_eV": 1.4, "least_direct_gap_at": "near k = (−0.28, 0.28, 0.25)", "band_gap_with_spin_orbit_eV": 1.15, "sizes_of_the_largest_moments_within_atomic_spheres_μB": {"Mn": 3.95}}, "structure": {"cell": {"a": 6.629, "b": 6.835, "c": 8.895, "alpha": 110, "beta": 93.41, "gamma": 100.58}, "sites": [["K", "1a", 0, 0, 0], ["Hg", "2i", 0.4792, 0.7307, 0.2119], ["Mn", "1b", 0, 0, 0.5], ["Br", "2i", 0.0726, 0.7036, 0.2169], ["Br", "2i", 0.1706, 0.8293, 0.6552], ["Br", "2i", 0.3412, 0.2509, 0.5124], ["Br", "2i", 0.4732, 0.2728, 0.0778]], "relaxed_in": "r²SCAN+U+rVV10 (U = 1.7 eV on Mn)", "starting_structure": "a calculated one from the Alexandria database"}, "ground_state": {"method": "r²SCAN+U+rVV10", "program": "dft", "energy_above_hull_meV_per_atom": 59, "band_gap_eV": 0.41, "band_gap_with_spin_orbit_eV": 0.39, "magnetic_order": "ferromagnetic", "kind_of_order_is_decided_in_this_method": false}, "notes_on_the_results": {"notes": ["Both edges belong to the majority spin.", "The gap with spin–orbit coupling is HSE06's, less the 0.01 eV that the coupling takes from the gap in r²SCAN+U+rVV10 on this structure.", "The remaining notes are on the crystal's structure and ground state.", "The crystal's relaxation moved far from the starting structure.", "The magnetic order is undecided, since the lowest states are too close to rank with confidence.", "The gap depends on the order: in r²SCAN+U+rVV10 and on the same k-points, another state, with opposed spins and no net moment, has a gap that is 0.19 eV wider."]}, "run_times": {"this_property": ["HSE06 single point with band energies (12 atoms, 24 k-points, bands at 5 k-points, spin-polarised): 59 s on 16 vCPUs (Intel Xeon)."]}}